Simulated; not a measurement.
{"formula": "CaSnTeO6", "space_group": "P312", "property": "Pockels effect", "method": {"name": "r²SCAN perturbation theory for χ⁽²⁾, the Raman tensors, the Born charges and the vibrations at Γ, in a clamped cell at 0 K and at low optical frequency", "program": "The DFT code, with our own scripts for combining those by Veithen, Gonze and Ghosez's formula", "known_error": "In our tests on ten bulk crystals with gaps over 1.5 eV in r²SCAN, a main entry was typically 16% from the measured one and 0.6 to 1.3 times it, but three or four times off against films of AlN and GaN, and other entries were rougher."}, "notes": ["r is in Voigt's notation, with x along a and z along c. Symmetry gives the entries that aren't listed, and all change sign in the inverted crystal.", "Each largest value is over all polarisations of the light and directions of the field. The field's sense, which isn't given, is the one that makes r positive, and its parts' signs follow that.", "A field E changes the refractive index n by −n³rE/2.", "The values leave out spin–orbit coupling.", "The remaining notes are on the crystal's structure and ground state.", "The gap in r²SCAN is typically 20 to 30% too narrow, by our tests."], "structure": {"cell": {"a": 5.282, "c": 5.007}, "sites": [["Ca", "1a", 0, 0, 0], ["Sn", "1d", "1/3", "2/3", 0.5], ["Te", "1f", "2/3", "1/3", 0.5], ["O", "6l", 0.3762, 0.0187, 0.7169]], "relaxed_in": "r²SCAN", "starting_structure": "a calculated one, made by putting other elements into a structure from the Materials Project or the Crystallography Open Database and relaxing it with the learned potential PET-OMat"}, "values": {"largest_r_pm_per_V": 0.1, "largest_n3r_pm_per_V": 0.63, "largest_n3r_over_the_permittivity_along_the_field_pm_per_V": 0.06, "of_the_largest_r": {"light_polarised": "at θ = 68° from z and φ = 0° from x", "field": "at θ = 90° from z and φ = 90° from x", "electrons_part_pm_per_V": 0.13, "ions_part_pm_per_V": -0.04, "clamped_permittivity_along_the_field": 9.76, "vibrations_that_give_most": [{"frequency_cm-1": 331, "part_pm_per_V": 0.21, "kinetic_energy": "52% on O and 38% on Te"}, {"frequency_cm-1": 193, "part_pm_per_V": -0.2, "kinetic_energy": "89% on Ca"}, {"frequency_cm-1": 296, "part_pm_per_V": -0.16, "kinetic_energy": "53% on O and 40% on Sn"}]}, "r_pm_per_V": {"r22": -0.08, "r41": -0.04}, "electrons_parts_pm_per_V": {"r22": -0.16, "r41": 0.0}, "ions_parts_pm_per_V": {"r22": 0.07, "r41": -0.04}, "refractive_indices_for_light_polarised": {"across c": 1.887, "along c": 1.712}}, "ground_state": {"method": "r²SCAN", "program": "dft", "energy_above_hull_meV_per_atom": 0, "magnetic_order": "none"}, "notes_on_the_results": {"notes": ["The electrons' response keeps r²SCAN's own gap, which is about 3.5 eV on its k-mesh, though a mesh can miss the band edges. The cell is clamped, as above its acoustic resonances, so the part that a piezoelectric strain adds is left out.", "The product n³r is largest for about the same light and field as r.", "The ratio of n³r to the clamped permittivity along the field is largest for about the same light and field as r."]}, "run_times": {"this_property": ["r²SCAN DFPT Raman tensors and χ⁽²⁾ with their ground state (9 atoms, 3×3×3 k-mesh, 80-point k-mesh for the density and further k-points of its own for the field's response): 40 s on 16 vCPUs (Intel Xeon).", "r²SCAN DFPT Γ-point phonons, permittivity and Born charges with their ground state (9 atoms, 96 k-points, further k-points of its own for the field's response): 27 s on 4 vCPUs (AMD EPYC 9R45).", "Together these used 12 vCPU-minutes."]}}